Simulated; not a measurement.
{"series": "Ru through monolayer h-BN with a single B vacancy, under biaxial tension", "what_changes": "the strain", "about": "These values are gathered from the members' own records, and the series may have further members that aren't given here. A pair of members is compared in the methods that have both. The methods disagree on it if two put it in opposite orders, each by more than any stated margin, and it's otherwise too close to tell if one is within that margin. Signs are counted likewise. A percentage is null where the mean size is within the margin. Agreement between methods doesn't show that they're right.", "quantities": [{"quantity": "the barrier for one neutral atom to pass through, from where it lands on the upper face (0 where it falls into the opening; a low one can hide a deep trap, as it leaves out the energy to get away), in eV", "methods_and_checks": ["Plane-wave PAW DFT in our DFT code, on a neutral, free-standing sheet. r²SCAN+rVV10 (in TaS₂ and NbS₂, rev-vdW-DF2) relaxed the minima and paths, which the learned potential PET-MAD-S 1.6 proposed, and the other functionals are single points at its structures. The barriers are unchecked, as we found no measured one for a metal's passage through a known opening. Against related measurements, mostly on supported sheets or bulk crystals, r²SCAN+rVV10 missed two of our marks. Taking a top under the free atom's energy plus 0.3 eV as passable, it gave 4 of 5 reported outcomes (3 of them inferred with DFT's help), but not the only one that was blocked, Au at bilayer silica. For K on graphene it gave a binding 46% (0.46 eV) stronger, and a height just over 7% lower, than those on graphite, against marks of 25% and 7%. It met our marks on 6 bond lengths in graphene's holes (1.2% off on average; 4 are EXAFS fits of N-doped carbon powders) and on adatoms' sites and magnetism (5 of 6 right, but not Co's site). The search can miss a lower path or minimum. A second one, with other random starts and twice the effort, moved 5 of 58 random cases' barriers by over 0.1 eV: one down by 0.4 eV (53%), and four up by 8 to 14%. Another learned potential led DFT to a barrier over 0.1 eV lower in 2 of 27 (by 4 to 5%), and to such a deeper minimum in 1 of 28 (by 7% of its binding). Cells about twice as large moved 10 barriers by 0.05 eV on average (1.5% of their mean, but 45% of the smallest), and their binding energies by up to 7%, though the cases that depend most on the k-mesh weren't among them. In 4 cases VASP, on the same structures, differed by up to 0.02 eV in the barrier (at most 8%) and up to 0.13 eV in the binding energy (29% of that one)."], "members": [{"member": "0%", "note": "In r²SCAN+rVV10 the opening holds the atom 7.9 eV more tightly than the perfect sheet does, so getting away costs more than passing.", "r²SCAN+rVV10": 2.02, "HSE06+rVV10": 2.15, "rev-vdW-DF2": 2.0, "RPBE": 2.18}, {"member": "2%", "note": "In r²SCAN+rVV10 the opening holds the atom 7.7 eV more tightly than the perfect sheet does, so getting away costs more than passing.", "r²SCAN+rVV10": 1.58, "HSE06+rVV10": 1.66, "rev-vdW-DF2": 1.57, "RPBE": 1.78}, {"member": "4%", "note": "In r²SCAN+rVV10 the opening holds the atom 7.6 eV more tightly than the perfect sheet does, so getting away costs more than passing.", "r²SCAN+rVV10": 1.05, "HSE06+rVV10": 1.11, "rev-vdW-DF2": 1.04, "RPBE": 1.29}, {"member": "6%", "note": "In r²SCAN+rVV10 the opening holds the atom 7.4 eV more tightly than the perfect sheet does, so getting away costs more than passing.", "r²SCAN+rVV10": 0.63, "HSE06+rVV10": 0.7, "rev-vdW-DF2": 0.59, "RPBE": 0.79}], "agreement": {"margin": 0.1, "all methods": {"on_each_member's_sign": {"agree": 4, "disagree": 0}, "on_each_pair's_order": {"agree": 6, "disagree": 0}}, "HSE06+rVV10 against r²SCAN+rVV10": {"on_each_member's_sign": {"agree": 4, "disagree": 0}, "on_each_pair's_order": {"agree": 6, "disagree": 0}, "mean_difference": 0.085, "mean_absolute_difference_as_percent_of_the_mean_size": 6.4, "mean_absolute_difference_in_changes_between_members_as_percent_of_their_mean_size": 4.7}, "rev-vdW-DF2 against r²SCAN+rVV10": {"on_each_member's_sign": {"agree": 4, "disagree": 0}, "on_each_pair's_order": {"agree": 6, "disagree": 0}, "mean_difference": -0.02, "mean_absolute_difference_as_percent_of_the_mean_size": 1.5, "mean_absolute_difference_in_changes_between_members_as_percent_of_their_mean_size": 2.1}, "RPBE against r²SCAN+rVV10": {"on_each_member's_sign": {"agree": 4, "disagree": 0}, "on_each_pair's_order": {"agree": 6, "disagree": 0}, "mean_difference": 0.19, "mean_absolute_difference_as_percent_of_the_mean_size": 14.4, "mean_absolute_difference_in_changes_between_members_as_percent_of_their_mean_size": 6.0}}}, {"quantity": "the atom's binding energy in the deepest minimum that was found at the opening with the sheet's atoms in their places, from the free atom (positive where it binds), in eV", "methods_and_checks": ["Plane-wave PAW DFT in our DFT code, on a neutral, free-standing sheet. r²SCAN+rVV10 (in TaS₂ and NbS₂, rev-vdW-DF2) relaxed the minima and paths, which the learned potential PET-MAD-S 1.6 proposed, and the other functionals are single points at its structures. The barriers are unchecked, as we found no measured one for a metal's passage through a known opening. Against related measurements, mostly on supported sheets or bulk crystals, r²SCAN+rVV10 missed two of our marks. Taking a top under the free atom's energy plus 0.3 eV as passable, it gave 4 of 5 reported outcomes (3 of them inferred with DFT's help), but not the only one that was blocked, Au at bilayer silica. For K on graphene it gave a binding 46% (0.46 eV) stronger, and a height just over 7% lower, than those on graphite, against marks of 25% and 7%. It met our marks on 6 bond lengths in graphene's holes (1.2% off on average; 4 are EXAFS fits of N-doped carbon powders) and on adatoms' sites and magnetism (5 of 6 right, but not Co's site). The search can miss a lower path or minimum. A second one, with other random starts and twice the effort, moved 5 of 58 random cases' barriers by over 0.1 eV: one down by 0.4 eV (53%), and four up by 8 to 14%. Another learned potential led DFT to a barrier over 0.1 eV lower in 2 of 27 (by 4 to 5%), and to such a deeper minimum in 1 of 28 (by 7% of its binding). Cells about twice as large moved 10 barriers by 0.05 eV on average (1.5% of their mean, but 45% of the smallest), and their binding energies by up to 7%, though the cases that depend most on the k-mesh weren't among them. In 4 cases VASP, on the same structures, differed by up to 0.02 eV in the barrier (at most 8%) and up to 0.13 eV in the binding energy (29% of that one)."], "members": [{"member": "0%", "r²SCAN+rVV10": 8.83, "HSE06+rVV10": 8.88, "rev-vdW-DF2": 9.39, "RPBE": 8.38}, {"member": "2%", "r²SCAN+rVV10": 8.8, "HSE06+rVV10": 8.84, "rev-vdW-DF2": 9.39, "RPBE": 8.26}, {"member": "4%", "r²SCAN+rVV10": 8.86, "HSE06+rVV10": 8.86, "rev-vdW-DF2": 9.48, "RPBE": 8.31}, {"member": "6%", "r²SCAN+rVV10": 8.87, "HSE06+rVV10": 8.83, "rev-vdW-DF2": 9.51, "RPBE": 8.33}], "agreement": {"margin": 0.1, "all methods": {"on_each_member's_sign": {"agree": 4, "disagree": 0}, "on_each_pair's_order": {"agree": 0, "disagree": 0, "too_close_to_tell": 6}}, "HSE06+rVV10 against r²SCAN+rVV10": {"on_each_member's_sign": {"agree": 4, "disagree": 0}, "on_each_pair's_order": {"agree": 0, "disagree": 0, "too_close_to_tell": 6}, "mean_difference": 0.0125, "mean_absolute_difference_as_percent_of_the_mean_size": 0.4, "mean_absolute_difference_in_changes_between_members_as_percent_of_their_mean_size": null}, "rev-vdW-DF2 against r²SCAN+rVV10": {"on_each_member's_sign": {"agree": 4, "disagree": 0}, "on_each_pair's_order": {"agree": 0, "disagree": 0, "too_close_to_tell": 6}, "mean_difference": 0.603, "mean_absolute_difference_as_percent_of_the_mean_size": 6.8, "mean_absolute_difference_in_changes_between_members_as_percent_of_their_mean_size": null}, "RPBE against r²SCAN+rVV10": {"on_each_member's_sign": {"agree": 4, "disagree": 0}, "on_each_pair's_order": {"agree": 0, "disagree": 0, "too_close_to_tell": 6}, "mean_difference": -0.52, "mean_absolute_difference_as_percent_of_the_mean_size": 5.9, "mean_absolute_difference_in_changes_between_members_as_percent_of_their_mean_size": null}}}]}